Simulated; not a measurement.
{"formula": "Cd5(BO3)3F", "space_group": "Cm", "property": "second-order optical susceptibility", "method": {"name": "r²SCAN perturbation theory to third order, for the electrons at low frequency with the ions held", "program": "The DFT code, with our own scripts for the figures over directions", "known_error": "In our tests on 17 crystals with gaps over 1.5 eV in r²SCAN, a main entry was typically 15% from the one measured with infrared light and at worst 3 times it, in NaNO₂, and small entries were far rougher."}, "notes": ["The response has local fields but no excitons, and keeps r²SCAN's own gap, which is about 2.3 eV on its k-mesh, though a mesh can miss the band edges.", "d is half of χ⁽²⁾, in Voigt's notation with x along a, y along b and z normal to both. Symmetry, and Kleinman's at low frequency, gives the entries that aren't listed, and all change sign in the inverted crystal.", "A powder's d is Kurtz and Perry's root mean square over orientations, which ignores phase matching. The largest d is a size, without its sign.", "Miller's ratio is the powder's d over the cube of the mean linear susceptibility.", "The remaining notes are on the crystal's structure and ground state.", "The gap of an oxide of Zn, Cd, In or tetravalent Sn in r²SCAN is often half the real one."], "structure": {"cell": {"a": 8.039, "b": 15.888, "c": 3.431, "beta": 99.59}, "sites": [["Cd", "2a", 0, 0, 0], ["Cd", "4b", 0.1076, 0.3813, 0.2874], ["Cd", "4b", 0.2296, 0.1765, 0.6274], ["B", "2a", 0.3512, 0, 0.6775], ["B", "4b", 0.4106, 0.3032, 0.0453], ["O", "2a", 0.1794, 0, 0.5796], ["O", "4b", 0.0497, 0.1448, 0.0613], ["O", "4b", 0.2552, 0.3263, 0.8391], ["O", "4b", 0.4215, 0.2273, 0.2394], ["O", "4b", 0.4373, 0.0753, 0.7259], ["F", "2a", 0.7947, 0, 0.395]], "relaxed_in": "r²SCAN", "starting_structure": "a measured one from the Crystallography Open Database"}, "values": {"powder_d_pm_per_V": 1.99, "largest_d_with_pump_and_harmonic_polarised_alike_pm_per_V": 3.15, "light_polarised_for_that_d": "at θ = 58° from z and φ = 0° from x", "d_pm_per_V": {"d12": 2.2, "d11": -1.78, "d32": 1.65, "d31": -1.26, "d13": -0.88, "d33": 0.07}, "refractive_indices_for_light_polarised": {"at θ = 21° from z and φ = 180° from x": 1.81, "along b": 1.856, "at θ = 69° from z and φ = 0° from x": 1.884}, "miller_ratio_pm_per_V": 0.14}, "ground_state": {"method": "r²SCAN", "program": "dft", "energy_above_hull_meV_per_atom": 1, "magnetic_order": "none"}, "run_times": {"this_property": ["r²SCAN DFPT Raman tensors and χ⁽²⁾ with their ground state (18 atoms, 63 k-points, further k-points of its own for the field's response): 4.7 min on 16 vCPUs (Intel Xeon)."]}}